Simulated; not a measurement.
{"formula": "SnS2", "space_group": "Fd-3m", "property": "effective masses", "method": {"name": "r²SCAN without spin–orbit coupling or phonons, as the bare bands' conductivity masses, averaged over each edge's carriers at 300 K", "program": "The DFT code and BoltzTraP2 26.3.1", "known_error": "In our tests against HSE06 with spin–orbit coupling, r²SCAN's mean masses were 8% off for the electrons of 12 semiconductors and 13% off for the holes of nine, which were mostly too light."}, "notes": ["The distance to the next band is the least at one k-point, among the states within 0.1 eV of the edge.", "Coordinates of k are in the reciprocal axes of the conventional cell.", "The remaining notes are on the crystal's structure and ground state.", "The gap in r²SCAN is typically 20 to 30% too narrow, by our tests."], "structure": {"origin_choice": 2, "cell": {"a": 10.44}, "sites": [["Sn", "16c", 0, 0, 0], ["S", "32e", 0.2469, 0.2469, 0.2469]], "relaxed_in": "r²SCAN", "starting_structure": "a calculated one from the Materials Project"}, "values": {"electron_mass_mₑ": 0.44, "electron_density_of_states_mass_mₑ": 0.96, "effective_density_of_conduction_states_at_300_K_per_cm3": 2.3e+19, "conduction_bottom_at": "Γ", "distance_to_the_next_conduction_band_eV": 0.0, "hole_mass_mₑ": 1.0, "hole_density_of_states_mass_mₑ": 8.9, "effective_density_of_valence_states_at_300_K_per_cm3": 6.6e+20, "valence_top_at": "near k = (0.67, 0.67, 0)", "distance_to_the_next_valence_band_eV": 0.0}, "ground_state": {"method": "r²SCAN", "program": "dft", "energy_above_hull_meV_per_atom": 0, "magnetic_order": "none"}, "notes_on_the_results": {"notes": ["Three bands meet at the conduction bottom."]}, "run_times": {"this_property": ["r²SCAN single point with band energies, 2 runs (12 atoms, 3×3×3 k-mesh): 2 s (bands at 1 k-point) and 4 s (bands at 16 k-points) on 4 vCPUs (AMD EPYC).", "r²SCAN single point with band energies, 5 runs (12 atoms, 3×3×3 k-mesh): from 5 s (bands at 96 k-points) to 28 s (bands at 320 k-points) on 16 vCPUs (AMD EPYC), summing to 75 s.", "BoltzTraP2, band interpolation and Boltzmann transport (12 atoms, 14 bands, 582 irreducible k-points): 13 s on 4 vCPUs (AMD EPYC).", "Together these used 21 vCPU-minutes."]}}